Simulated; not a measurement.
{"formula": "Y3Ni8Sn", "space_group": "R3m", "property": "electric field gradients and quadrupole couplings", "method": {"name": "r²SCAN", "program": "our DFT code", "known_error": "In our tests on 74 crystals, none a known magnet or with a U, 83 quadrupole couplings lay typically 10% from the measured ones, but small ones can be far off, and in four salts with nearly degenerate d orbitals Fe's Mössbauer splittings were mostly 1.6 to 3 times too large."}, "notes": ["The gradients are for atoms at rest. Vzz is the tensor's principal value of largest size. A coupling is the size of eQVzz/h, for the isotope's tabulated quadrupole moment Q (Stone, IAEA, INDC(NDS)-0833, 2021). A site's number counts its element's sites in the structure's order.", "Spin–orbit coupling is left out, which can move the gradients at and beside Sn. In our tests it moved some heavy elements' by next to nothing, and Bi's in Bi₂Se₃ by over half.", "The gradient at Ni1, Ni2, Ni3 and Ni4 is less sure than the known error says. In our repeats of gradients over 0.3 × 10²¹ V/m² that passed our other checks, our DFT code's and VASP's sizes differed by over a quarter at 17 of 48 sites of Ni and 12 of 44 of Ir, against 4% of all others.", "The gradients are those of the magnetic state, whose order, uneven filling of the orbitals or slight distortion can give a site a gradient or an asymmetry that the structure's symmetry forbids. Where it makes a site's atoms differ, the largest is given. An NQR line leaves out the hyperfine field of that order, which would split it."], "caution": "Some of these results are doubtful; see the notes after them.", "values": {"sites": {"Y1": {"Vzz_1e21_V_per_m2": 3.2, "asymmetry": 0.0}, "Y2": {"Vzz_1e21_V_per_m2": -1.13, "asymmetry": 0.0}, "Y3": {"Vzz_1e21_V_per_m2": -1.66, "asymmetry": 0.0}, "Ni1": {"Vzz_1e21_V_per_m2": -3.44, "asymmetry": 0.0, "Vzz_axis": "along c", "isotope": "61Ni", "quadrupole_coupling_size_MHz": 13.5, "highest_NQR_line_MHz": 6.74}, "Ni2": {"Vzz_1e21_V_per_m2": -3.62, "asymmetry": 0.0, "Vzz_axis": "along c", "isotope": "61Ni", "quadrupole_coupling_size_MHz": 14.2, "highest_NQR_line_MHz": 7.09}, "Ni3": {"Vzz_1e21_V_per_m2": -4.12, "asymmetry": 0.26, "Vzz_axis": "at 33° to its shortest bond (to Ni)", "isotope": "61Ni", "quadrupole_coupling_size_MHz": 16.1, "highest_NQR_line_MHz": 8.15}, "Ni4": {"Vzz_1e21_V_per_m2": -4.21, "asymmetry": 0.2, "Vzz_axis": "at 38° to its shortest bond (to Ni)", "isotope": "61Ni", "quadrupole_coupling_size_MHz": 16.5, "highest_NQR_line_MHz": 8.3}, "Sn": {"Vzz_1e21_V_per_m2": 0.66, "asymmetry": 0.0}}}, "structure": {"cell": {"a": 5.002, "c": 24.446}, "sites": [["Y", "3a", 0, 0, 0], ["Y", "3a", 0, 0, 0.1273], ["Y", "3a", 0, 0, 0.5083], ["Ni", "3a", 0, 0, 0.3148], ["Ni", "3a", 0, 0, 0.8148], ["Ni", "9b", 0.1668, 0.8332, 0.3985], ["Ni", "9b", 0.1673, 0.8327, 0.8991], ["Sn", "3a", 0, 0, 0.6327]], "relaxed_in": "r²SCAN", "starting_structure": "a calculated one from the Alexandria database"}, "ground_state": {"method": "r²SCAN", "program": "our DFT code", "energy_above_hull_meV_per_atom": 77, "magnetic_order": "ferromagnetic", "kind_of_order_is_decided_in_this_method": false}, "notes_on_the_results": {"notes": ["By Löwdin's projections, Ni2's d orbitals hold 8.85 electrons, and dxy + dx²−y² − (dxz + dyz)/2 − dz² is +0.08, with z along the axis of Vzz; Ni3's d orbitals hold 8.86 electrons, and dxy + dx²−y² − (dxz + dyz)/2 − dz² is +0.06, with z along the axis of Vzz; Ni4's d orbitals hold 8.87 electrons, and dxy + dx²−y² − (dxz + dyz)/2 − dz² is +0.06, with z along the axis of Vzz. These counts move charge from anions to cations, so they compare only between sites with like neighbours, and to about 0.03 electron. A positive imbalance makes Vzz more positive, but uneven p orbitals, which aren't counted, often outweigh it.", "At Y1, Y2, Y3 and Sn, a coarser mesh of k-points may change the gradient by up to a quarter, or by 0.04 × 10²¹ V/m² where it is small.", "The remaining notes are on the crystal's structure and ground state.", "The magnetic order is undecided, since the lowest states are too close to rank with confidence. DFT often gives a metal weak moments that the real one lacks, so this one's may not be real."]}, "run_times": {"this_property": ["Our DFT code, r²SCAN single point with electric field gradients, 2 runs (12 atoms, spin-polarised): 1.9 min (500 k-points) and 3.5 min (1,323 k-points) on 16 vCPUs (Intel Xeon).", "Our DFT code, r²SCAN single point (12 atoms, 500 k-points, spin-polarised): 97 s on 16 vCPUs (AMD EPYC).", "Together these used 1.9 vCPU-hours."]}}